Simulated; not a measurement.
{"formula": "Ti2AlN", "space_group": "R-3m", "property": "Bader charges", "method": {"name": "r²SCAN, with Bader's analysis of the density", "program": "our DFT code", "known_error": "In our tests on over 100 crystals, our DFT code's and VASP's mean charges of an element differed by 0.01 e in the median, and by about 0.3 e at most, in perchlorates, where our DFT code's match a calculation with all the electrons."}, "notes": ["A Bader charge is not an oxidation state: in a salt it's usually smaller, and in an alloy it also counts how the atoms share the space.", "Our own script averages the atoms' charges, and gives any maximum of the density on a bond between two like atoms of a non-metal or metalloid to those atoms.", "Electrons between the atoms, as in an electride, count as an atom's unless the density has a maximum there."], "caution": "The crystal's structure or ground state is in some doubt; see the notes after the results.", "values": {"mean_charges_e": {"Ti": 1.37, "Al": -0.87, "N": -1.88}, "mean_basin_volumes_Å3": {"Ti": 10.2, "Al": 21.2, "N": 11.1}}, "structure": {"cell": {"a": 2.973, "c": 20.651}, "sites": [["Ti", "6c", 0, 0, 0.2231], ["Al", "3a", 0, 0, 0], ["N", "3b", 0, 0, 0.5]], "relaxed_in": "r²SCAN", "starting_structure": "a calculated one from the Alexandria database"}, "ground_state": {"method": "r²SCAN", "program": "our DFT code", "energy_above_hull_meV_per_atom": 68, "magnetic_order": "none"}, "notes_on_the_results": {"notes": ["The remaining notes are on the crystal's structure and ground state.", "The crystal lies 68 meV per atom above another structure of this formula, one from the Materials Project in space group P6_3/mmc."]}, "run_times": {"this_property": ["Our DFT code, r²SCAN single point with Bader charges (4 atoms, 5,324 k-points): 12 s on 4 vCPUs (AMD EPYC)."]}}